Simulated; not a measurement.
{"formula": "Rb2SrCr2O8", "space_group": "R-3m", "property": "Bader charges", "method": {"name": "r²SCAN, with Bader's analysis of the density", "program": "our DFT code", "known_error": "In our tests on over 100 crystals, our DFT code's and VASP's mean charges of an element differed by 0.01 e in the median, and by about 0.3 e at most, in perchlorates, where our DFT code's match a calculation with all the electrons."}, "notes": ["Sites are numbered by element in the order of the structure's list, and are given only where an element's atoms differ by 0.05 e or more.", "A Bader charge is not an oxidation state: in a salt it's usually smaller, and in an alloy it also counts how the atoms share the space.", "Our own script averages the atoms' charges, and gives any maximum of the density on a bond between two like atoms of a non-metal or metalloid to those atoms.", "The remaining notes are on the crystal's structure and ground state.", "In a chromate or an alkali metal's vanadate, the gap in r²SCAN can be too wide, as four were by 15 to 23% in our tests."], "values": {"mean_charges_e": {"Rb": 0.89, "Sr": 1.72, "Cr": 2.17, "O": -0.98}, "charges_of_unlike_sites_e": {"O1": -0.94, "O2": -0.99}, "mean_basin_volumes_Å3": {"Rb": 22.9, "Sr": 17.7, "Cr": 7.1, "O": 16.2}}, "structure": {"cell": {"a": 5.718, "c": 21.949}, "sites": [["Rb", "6c", 0, 0, 0.1984], ["Sr", "3a", 0, 0, 0], ["Cr", "6c", 0, 0, 0.3974], ["O", "6c", 0, 0, 0.3235], ["O", "18h", 0.1572, 0.8428, 0.5782]], "relaxed_in": "r²SCAN", "starting_structure": "a calculated one from the Materials Cloud three-dimensional crystals database, as copied in the data set Massive Atomic Diversity"}, "ground_state": {"method": "r²SCAN", "program": "our DFT code", "energy_above_hull_meV_per_atom": 0, "magnetic_order": "none"}, "run_times": {"this_property": ["Our DFT code, r²SCAN single point with Bader charges (13 atoms, 196 k-points): 15 s on 4 vCPUs (AMD EPYC)."]}}